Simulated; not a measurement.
{"formula": "CaSnTeO6", "space_group": "P312", "property": "Seebeck coefficient against doping and temperature", "of": {"carriers": "electrons"}, "method": {"name": "Boltzmann equation at a constant relaxation time, on r²SCAN's bands with spin–orbit coupling", "program": "The DFT code and BoltzTraP2 26.3.1", "known_error": "In our only tests with gaps over 1 eV in r²SCAN, on three oxides and TiCoSb, whose gaps reach 2.2 eV, it fell short of all 14 measured coefficients, typically by a third."}, "notes": ["BoltzTraP2 interpolated the bands from 64 k-points that symmetry leaves distinct, and misses further points near the edges by about 2 meV.", "Each mass is that of one parabolic band with as many electrons and the same conductivity or Seebeck coefficient.", "The values without an axis are for grains of all orientations side by side.", "While one sign of carrier conducts, the coefficient depends on how the relaxation time changes with energy, and not on its length. The second set of values has scattering in proportion to the density of states, which in doped crystals missed measurements by more, nearly always falling short, and sometimes had the wrong sign.", "The highest power factor is sought among the dopings of 10¹⁷ to 10²¹ per cm³ that give the coefficient the carriers' own sign, and leave the Fermi level within 0.5 eV of the gap.", "Doping only moves the Fermi level in the static crystal's bands, which is crude at 10²¹ per cm³. Phonon drag and polarons are left out, and whether the crystal can be so doped or so heated isn't calculated.", "The remaining notes are on the crystal's structure and ground state.", "The gap in r²SCAN is typically 20 to 30% too narrow, by our tests."], "caution": "Some of these results are doubtful; see the notes after them.", "structure": {"cell": {"a": 5.282, "c": 5.007}, "sites": [["Ca", "1a", 0, 0, 0], ["Sn", "1d", "1/3", "2/3", 0.5], ["Te", "1f", "2/3", "1/3", 0.5], ["O", "6l", 0.3762, 0.0187, 0.7169]], "relaxed_in": "r²SCAN", "starting_structure": "a calculated one, made by putting other elements into a structure from the Materials Project or the Crystallography Open Database and relaxing it with the learned potential PET-OMat"}, "values": {"net_doping_per_cm3": [1e+18, 1e+19, 1e+20, 1e+21], "seebeck_coefficient_microvolt_per_K": {"300 K": [-386, -198, -61, null], "600 K": [-478, -283, -114, null], "900 K": [-532, -336, -155, null]}, "seebeck_coefficient_with_scattering_by_density_of_states_microvolt_per_K": {"300 K": [-336, -154, -36, null], "600 K": [-426, -233, -74, null], "900 K": [-478, -282, -106, null]}, "seebeck_coefficient_by_axis_microvolt_per_K": {"a": {"300 K": [-387, -198, -61, null], "600 K": [-478, -283, -114, null], "900 K": [-533, -336, -156, null]}, "c": {"300 K": [-386, -197, -60, null], "600 K": [-476, -282, -112, null], "900 K": [-530, -334, -152, null]}}, "conductivity_over_relaxation_time_1e18_per_ohm_m_s": {"300 K": [0.063, 0.63, 5.8, null], "600 K": [0.061, 0.6, 5.7, null], "900 K": [0.058, 0.57, 5.5, null]}, "conductivity_over_relaxation_time_by_axis_1e18_per_ohm_m_s": {"a": {"300 K": [0.07, 0.69, 6.4, null], "600 K": [0.067, 0.66, 6.3, null], "900 K": [0.064, 0.63, 6.0, null]}, "c": {"300 K": [0.051, 0.51, 4.6, null], "600 K": [0.049, 0.48, 4.5, null], "900 K": [0.046, 0.46, 4.3, null]}}, "fermi_level_above_the_conduction_band_bottom_eV": {"300 K": [-0.05, 0.02, 0.17, null], "600 K": [-0.16, -0.03, 0.15, null], "900 K": [-0.29, -0.1, 0.13, null]}, "conductivity_mass_in_electron_masses": {"300 K": [0.44, 0.45, 0.48, null], "600 K": [0.46, 0.47, 0.5, null], "900 K": [0.49, 0.49, 0.52, null]}, "seebeck_mass_in_electron_masses": {"300 K": [0.43, 0.44, 0.45, null], "600 K": [0.44, 0.44, 0.45, null], "900 K": [0.45, 0.45, 0.46, null]}, "highest_power_factor_over_relaxation_time_1e10_W_per_m_K2_s": {"300 K": 2.7, "600 K": 7.4, "900 K": 13}, "doping_at_that_power_factor_per_cm3": {"300 K": 3e+19, "600 K": 7e+19, "900 K": 1e+20}, "seebeck_coefficient_at_that_power_factor_microvolt_per_K": {"300 K": -130, "600 K": -135, "900 K": -139}, "gap_of_these_bands_eV": 3.45}, "ground_state": {"method": "r²SCAN", "program": "dft", "energy_above_hull_meV_per_atom": 0, "magnetic_order": "none"}, "notes_on_the_results": {"notes": ["The bands have a gap of 3.45 eV, against a gap of 3.45 eV without spin–orbit coupling.", "Within 0.3 eV of their bottom, the conduction bands have minima at Γ (one valley).", "A null Seebeck coefficient at one doping is where the Fermi level would lie over 0.5 eV beyond the gap, which wasn't calculated."]}, "run_times": {"this_property": ["r²SCAN+SOC single point with band energies, 2 runs (9 atoms, 96 k-points): 11 s (bands at 46 k-points) and 12 s (bands at 52 k-points) on 16 vCPUs (AMD EPYC).", "r²SCAN+SOC single point with band energies (9 atoms, 96 k-points, bands at 6 k-points): 24 s on 4 vCPUs (Intel Xeon).", "BoltzTraP2, band interpolation and Boltzmann transport (9 atoms, 18 bands, 64 irreducible k-points): 10 s on 4 vCPUs (Intel Xeon).", "BoltzTraP2, band interpolation and search for valleys (9 atoms, 18 bands, 64 irreducible k-points): 3 s on 4 vCPUs (Intel Xeon).", "Together these used 8.6 vCPU-minutes."]}}